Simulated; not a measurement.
{"defect": "a vacancy of O", "place": "1.5 Å from the electrode's outer plane at interface 1", "stack": "orthorhombic Hf₀.₅Zr₀.₅O₂ between TiN(111) electrodes with 5.6 more O per nm²", "series": ["A vacancy of O (3-fold in the interior), in a stack of orthorhombic Hf₀.₅Zr₀.₅O₂ between TiN(111) electrodes with 5.6 more O per nm², by its depth", "A vacancy of O at the interface, for orthorhombic Hf₀.₅Zr₀.₅O₂ between electrodes, by the electrode", "A vacancy of O (4-fold in the interior), in a stack of orthorhombic Hf₀.₅Zr₀.₅O₂ between TiN(111) electrodes with 5.6 more O per nm², by its depth"], "model": "The clean cell has 374 atoms and an area of 160 Å², with sides of 15.2 and 10.5 Å. It repeats the electrode and the oxide with no vacuum, so it's a shorted capacitor with two interfaces, whose outer planes of metal are 18.1 Å apart. The electrode is 7 atomic planes of rock-salt TiN(111), ending in Ti. It's strained by +1.6% and +1.3% in the plane, to fit the oxide, which has r²SCAN's lattice. The oxide has 9 O atoms beyond its formula for each interface. Its interior is polarised across the layers, from interface 2 towards interface 1, and its planes of Hf and Zr alternate. From interface 1 to 2, its planes of 12 cations have 20, 24, 25, 24, 24, 24 and 21 O atoms before, between and after them. The oxide's first layer at interface 1 is polarised the other way, which makes a head-to-head wall about 5 Å in, with an extra O atom. The learned potential PET-MAD annealed its faces from 2200 K, with springs that kept the electrode whole and the layers from mixing. r²SCAN took the lowest of 3 such stacks, tried 14 local disturbances on it (none of the last round lowered it by over 0.06 eV), and relaxed its atoms and period. It is one model, and a real interface has many structures. The Zr atoms at the head-to-head wall can trap electrons, which then count in the charge state of a defect beside them.", "method": "Plane-wave PAW DFT, with waves that fade out about a cutoff of 510 eV and end at 561, a shifted 2×2×1 k-mesh and 0.2 eV of Gaussian smearing, extrapolated to none. The meta-GGA r²SCAN relaxed all the atoms. The screened hybrid HSE06, the meta-GGA LAK and the GGA PBEsol are single points on its structures. Each functional's last run had a search for lower electronic states, and a free spin unless a note says otherwise. A hybrid gives the oxide the widest gap of these, and is the least suited to the metal. The learned potential PET-MAD relaxed 8 starts at this site. r²SCAN relaxed 2 of the resulting forms. Before r²SCAN's lowest form was chosen, another learned potential relaxed 64 distortions of the best so far, and r²SCAN relaxed 1 of the new forms that it gave. The lattice is the clean stack's. Every formation energy includes r²SCAN's step to a 4×4×1 mesh, which is −0.04 eV. The oxide's band edges are its bulk's in the same functional, lined up by the potential at its inner atoms. The cell is neutral, so any charge on the defect comes from the electrodes, whose Fermi level sets it. Every value is for this cell's 6.3 × 10¹³ defects per cm², with no correction to a lone defect. Inside the oxide that density favours smaller charges, lowers a positive defect's levels and raises a negative one's. No value has vibrations or temperature.", "known_errors": "Against 10 measured barriers for electrons, in stacks with stoichiometric interfaces, HSE06 was 1.34 eV off on average (42% of their size), mostly too low. That failed our check, as it did no better between like cases than predicting no change. Against 8 measured barriers for electrons, in stacks with oxidised interfaces, HSE06 was 0.80 eV off on average (25% of their size), mostly too low. That failed our check, as it did no better between like cases than predicting no change. A defect's shift of the barrier had the measured sign in 9 of 9 cases in HSE06, as a median over sites, though 7 of those medians were under 0.1 eV. No formation energy or size of a shift was checked. Where this model's barriers differ from a real gate's, a defect inside the oxide can take another charge there, and its energy differs by about its charge times that. In r²SCAN, doubling the cell's area (at one k-point) lowered the formation energies of charged defects inside the oxide by 0.07 to 0.21 eV in HfO₂ (four cases, averaging 3.5% of their mean size) and by 0.4 to 0.5 eV in SiO₂ (three, 23%). It moved two in amorphous Al₂O₃ by −0.1 and +0.7 eV, the second of which had rebuilt the small cell's glass, and two at an interface by up to 0.06 eV. A harder search, from other random starts, agreed within 0.02 eV in 22 of 23 sampled cases, and lowered one O vacancy in a glass by 1.4 eV (23%). Both used only PET-MAD. Further starts from another learned potential lowered 5 of 50 cases by over 0.1 eV, by a median of 0.4 eV (19%) and up to 4.8, and the method says whether this case had those. No search annealed, so a lower form can still be missed, above all in a glass.", "notes": ["In r²SCAN N106 has left its own site and taken the O's, so the values include that move, and the vacancy is no longer at the place given.", "In LAK, r²SCAN and PBEsol the oxide's inner atoms hold a little charge at the Fermi level, in the tails of the electrode's states or in states of their own.", "The clean oxide has filled states of its own in its gap, 1.1 eV under the Fermi level in r²SCAN.", "With a free spin HSE06 makes a false magnet of this electrode (0.19 μB on its average atom), so its values here have no spin."], "conventions": "A formation energy exchanges atoms with O₂ molecules. Edges and peaks count from the Fermi level, and the near atoms' places from the defect, with z rising through the oxide from interface 1 to 2. The barrier runs from the Fermi level to the oxide's conduction edge. The bands' shift fades towards a far electrode because the two are shorted. The barrier's shift follows that of the bands back to the nearer interface, and a positive one raises the electrode's effective work function. A peak is one in the density of Kohn–Sham states on the oxide's atoms near the defect, between −5 and +2.8 eV, and isn't a charge transition level. An orbital of both spins that lay wholly on those atoms would count as two states. The energy of moving this site's O atom elsewhere is the vacancy's formation energy plus that of the O in its new place, in a separate cell with r²SCAN's structure, so the two don't interact. A negative scavenging energy means that the electrode's interior would take it. An O that is added at the interface often takes another's site and pushes that one along it or into the oxide, so its energy depends on this model's structure.", "the_site_in_the_clean_stack_in_r²SCAN": [{"atom": "O146", "bonds_angstrom": ["Hf 2.10", "Ti 2.16", "Ti 2.31", "Hf 2.35", "Ti 2.39"], "bader_charge": -1.44}], "formation_energy_eV": {"HSE06": 4.9, "LAK": 5.0, "r²SCAN": 5.27, "PBEsol": 5.19}, "scavenging_energies_eV": {"between the electrode's inner atoms": {"HSE06": 5.99, "LAK": 6.47, "r²SCAN": 6.4, "PBEsol": 6.28}, "in a vacancy of N that the electrode already has": {"HSE06": 0.46, "LAK": 0.16, "r²SCAN": 0.34, "PBEsol": 0.61}}, "moving_its_O_to_the_nearer_interface_eV": {"HSE06": 0.51, "LAK": 0.47, "r²SCAN": 0.65, "PBEsol": 0.86}, "electron_barrier_of_the_clean_interface_eV": {"HSE06": 0.32, "LAK": 0.12, "r²SCAN": 0.15, "PBEsol": 0.09}, "shift_of_that_barrier_eV": {"HSE06": 0.17, "LAK": 0.12, "r²SCAN": 0.12, "PBEsol": 0.09}, "agreement_of_the_functionals": {"formation_energy": "the same sign in all, with a spread of 0.37 eV, or 7% of its mean size", "shift_of_the_barrier": "the same sign in all, with a spread of 0.08 eV, or 64% of its mean size"}, "relaxed_structure": {"r²SCAN": {"bonds_angstrom": {"Hf159": {"O172": 2.05, "N106": 2.09, "O175": 2.11, "O182": 2.18, "O181": 2.23, "O357": 2.24, "O360": 2.4}, "Ti127": {"N107": 2.07, "N106": 2.07, "N102": 2.13, "O361": 2.13, "O145": 2.2}, "Ti131": {"N111": 2.12, "N110": 2.14, "O360": 2.14, "N106": 2.23, "O148": 2.31}, "Hf157": {"O361": 2.07, "O183": 2.1, "O171": 2.11, "O182": 2.19, "O170": 2.22, "N106": 2.24}, "Ti128": {"N107": 2.05, "N111": 2.07, "N108": 2.17, "O359": 2.17, "N106": 2.24, "O357": 2.38}}, "distances_across_the_vacancy_angstrom": {"Ti127–Ti128": {"now": 2.85, "clean": 2.98}, "Ti127–Ti131": {"now": 2.94, "clean": 3.04}, "Ti127–Hf157": {"now": 2.93, "clean": 3.04}, "Ti131–Ti128": {"now": 2.97, "clean": 3.1}, "Hf159–Ti128": {"now": 3.1, "clean": 3.2}, "Hf159–Ti131": {"now": 3.21, "clean": 3.28}}, "new_bonds_between_host_atoms_angstrom": {"N106–Ti128": 2.24, "N106–Hf157": 2.24, "N106–Hf159": 2.09}, "broken_bonds_angstrom": {"Ti84–N106": 4.78, "Ti88–N106": 4.85, "Ti89–N106": 3.78, "N106–Ti126": 3.63}, "largest_move_of_a_host_atom_angstrom": {"within 5 Å": 3.01, "beyond": 0.04}, "near_atoms_angstrom": {"N106": [-0.03, 0.01, -0.01], "Hf159": [1.28, 0.9, 1.33], "Ti127": [-1.39, -0.67, -1.43], "Ti131": [1.55, -0.81, -1.36], "Hf157": [-1.18, -1.26, 1.43], "Ti128": [0.07, 1.77, -1.38], "O182": [-0.08, 0.05, 2.8], "O361": [-1.42, -2.45, -0.25], "O145": [-2.98, 0.23, -0.22], "O360": [3.03, -0.02, -0.03], "N107": [-1.41, 1.04, -2.59], "N111": [1.62, 0.97, -2.51], "O357": [1.82, 2.61, 0.0], "O148": [1.8, -2.66, 0.01], "O359": [-1.42, 2.87, -0.26], "O175": [2.17, -0.68, 2.43], "O181": [0.03, 2.51, 2.24], "O171": [-2.61, 0.01, 2.31], "O183": [0.06, -2.74, 2.25], "O172": [2.65, 1.98, 2.43], "N102": [-2.92, -1.59, -2.58], "N110": [3.15, -1.66, -2.5], "O170": [-2.71, -2.71, 2.12], "N108": [0.11, 3.62, -2.52]}}}, "other_minima_without_the_electronic_search": {"r²SCAN": [{"eV_higher": 0.67}]}, "electrons": {"HSE06": {"oxide_edges_nearest_the_defect_in_the_clean_stack_eV": {"valence": -5.24, "conduction": 0.32}, "those_edges_as_the_layer_of_defects_shifts_them_eV": {"valence": -5.15, "conduction": 0.42}, "peaks_that_it_adds_in_that_gap": "none found", "bader_electrons_gained_by_the_electrode": 1.43, "bader_charges": {"Hf159": 2.63, "Ti127": 1.5, "Ti131": 1.42, "Hf157": 2.56, "Ti128": 1.77}, "their_changes_from_the_clean_stack": {"Hf159": -0.09, "Ti127": -0.31, "Ti131": -0.36, "Hf157": -0.01, "Ti128": 0.02}, "shift_of_the_oxide's_bands_eV_by_distance_from_that_interface": {"4 Å": 0.1, "7 Å": 0.11, "9 Å": 0.09, "12 Å": 0.07, "15 Å": 0.04}}, "LAK": {"oxide_edges_nearest_the_defect_in_the_clean_stack_eV": {"valence": -4.46, "conduction": 0.12}, "those_edges_as_the_layer_of_defects_shifts_them_eV": {"valence": -4.4, "conduction": 0.18}, "peaks_that_it_adds_in_that_gap": "none found", "bader_electrons_gained_by_the_electrode": 1.48, "bader_charges": {"Hf159": 2.65, "Ti127": 1.5, "Ti131": 1.42, "Hf157": 2.58, "Ti128": 1.79}, "their_changes_from_the_clean_stack": {"Hf159": -0.08, "Ti127": -0.32, "Ti131": -0.37, "Hf157": -0.01, "Ti128": 0.03}, "spin_on_the_near_atoms_muB": 0.01, "shift_of_the_oxide's_bands_eV_by_distance_from_that_interface": {"4 Å": 0.07, "7 Å": 0.08, "9 Å": 0.07, "12 Å": 0.06, "15 Å": 0.03}}, "r²SCAN": {"oxide_edges_nearest_the_defect_in_the_clean_stack_eV": {"valence": -4.3, "conduction": 0.15}, "those_edges_as_the_layer_of_defects_shifts_them_eV": {"valence": -4.24, "conduction": 0.21}, "peaks_that_it_adds_in_that_gap": "none found", "bader_electrons_gained_by_the_electrode": 1.43, "bader_charges": {"Hf159": 2.59, "Ti127": 1.46, "Ti131": 1.39, "Hf157": 2.51, "Ti128": 1.74}, "their_changes_from_the_clean_stack": {"Hf159": -0.08, "Ti127": -0.31, "Ti131": -0.36, "Hf157": -0.01, "Ti128": 0.02}, "spin_on_the_near_atoms_muB": 0.0, "shift_of_the_oxide's_bands_eV_by_distance_from_that_interface": {"4 Å": 0.07, "7 Å": 0.08, "9 Å": 0.07, "12 Å": 0.06, "15 Å": 0.03}}, "PBEsol": {"oxide_edges_nearest_the_defect_in_the_clean_stack_eV": {"valence": -3.78, "conduction": 0.09}, "those_edges_as_the_layer_of_defects_shifts_them_eV": {"valence": -3.74, "conduction": 0.14}, "peaks_that_it_adds_in_that_gap": "none found", "bader_electrons_gained_by_the_electrode": 1.37, "bader_charges": {"Hf159": 2.47, "Ti127": 1.39, "Ti131": 1.32, "Hf157": 2.39, "Ti128": 1.65}, "their_changes_from_the_clean_stack": {"Hf159": -0.08, "Ti127": -0.29, "Ti131": -0.33, "Hf157": -0.01, "Ti128": 0.02}, "spin_on_the_near_atoms_muB": 0.0, "shift_of_the_oxide's_bands_eV_by_distance_from_that_interface": {"4 Å": 0.05, "7 Å": 0.06, "9 Å": 0.05, "12 Å": 0.04, "15 Å": 0.03}}}, "run_times": ["search of the defect's forms with the learned potential PET-MAD, 5 runs (373 to 375 atoms): 249 to 1,255 s each on 16 vCPUs (AMD EPYC, Intel Xeon).", "relaxation with r²SCAN, 14 runs (373 to 375 atoms): 123 to 746 s each on 32 vCPUs (AMD EPYC).", "single point with r²SCAN, 12 runs (373 to 375 atoms): 703 to 1,711 s each on 32 vCPUs (AMD EPYC).", "relaxations with a learned potential, and not DFT, 5 runs (373 to 375 atoms): 10 to 14 s each on one shared H100.", "single point with HSE06, 4 runs (373 to 375 atoms): 131 to 2,319 s each on one H200.", "single point with LAK, 6 runs (373 to 375 atoms): 1,137 to 3,984 s each on 32 vCPUs (AMD EPYC).", "single point with PBEsol, 6 runs (373 to 375 atoms): 508 to 1,277 s each on 32 vCPUs (AMD EPYC).", "survey of an interstitial's places with the learned potential PET-MAD, 2 runs (375 atoms): 281 to 320 s each on 16 vCPUs (AMD EPYC, Intel Xeon).", "single point with HSE06, 3 runs (373 to 375 atoms): 145 to 151 s each on one H100."]}